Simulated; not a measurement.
{"formula": "AcHfIrO6", "space_group": "P312", "property": "band gap", "method": {"name": "HSE06, without phonons or spin–orbit coupling", "program": "dft", "known_error": "In our one test on a magnet of a 4d or 5d metal HSE06's gap was about 2 eV wider than the measured one, and in 44 magnetic insulators of 3d metals it missed by 0.7 eV on average."}, "notes": ["Whether the gap is direct is judged in the zone of the magnetic cell, which is twice as large as the crystal's primitive cell and folds its bands.", "Spin–orbit coupling, which is left out, may change this gap.", "An atomic sphere holds only a third to three quarters of a 4d or 5d ion's spin.", "The remaining notes are on the crystal's structure and ground state.", "The magnetic orders were compared without spin–orbit coupling, which is strong on Ir, and can change which is lowest.", "r²SCAN can choose the wrong magnetic order, or give one to a crystal that really has none."], "caution": "Some of these results are doubtful; see the notes after them.", "structure": {"cell": {"a": 5.333, "c": 5.417}, "sites": [["Ac", "1a", 0, 0, 0], ["Hf", "1d", "1/3", "2/3", 0.5], ["Ir", "1f", "2/3", "1/3", 0.5], ["O", "6l", 0.3766, 0.0152, 0.707]], "relaxed_in": "r²SCAN", "starting_structure": "a calculated one from the Alexandria database"}, "values": {"band_gap_eV": 1.67, "gap_type": "direct", "least_direct_gap_eV": 1.67, "band_gap_with_spin_orbit_eV": null, "sizes_of_the_largest_moments_within_atomic_spheres_μB": {"Ir": 0.91, "O": 0.18}}, "ground_state": {"method": "r²SCAN", "program": "dft", "energy_above_hull_meV_per_atom": 72, "band_gap_eV": 0.45, "band_gap_with_spin_orbit_eV": 0.37, "magnetic_order": "antiferromagnetic"}, "notes_on_the_results": {"notes": ["HSE06 can hold up moments and open a false gap in a compound of a 4d or 5d metal that is really a metal, as many ruthenates and molybdates are.", "HSE06 with spin–orbit coupling isn't set up here for magnets. The change that the coupling makes in r²SCAN would leave a gap of 1.59 eV, but what it does to this partly filled shell there needn't hold in HSE06.", "The remaining notes are on the crystal's structure and ground state.", "A distortion to a lower symmetry strains the crystal by up to 1.1% and shifts atoms by up to 0.06 Å, which is averaged out in the structure that is given.", "By the formula's charges, its Ir has four 5d electrons, and in an octahedron spin–orbit coupling usually leaves such an ion with no moment (J = 0). So the real crystal may well have no moments on Ir, and no order of them. In our tests K₂OsBr₆ and Ba₂YIrO₆ kept their moments even with the coupling, though both are really non-magnetic (Warzanowski et al., doi:10.1103/PhysRevB.108.125120, 2023; and Hammerath et al., arXiv:1707.06027, 2017)."]}, "run_times": {"this_property": ["HSE06 single point with band energies (18 atoms, 30 k-points, bands at 8 k-points, spin-polarised): 63 s on 32 vCPUs (Intel Xeon)."]}}